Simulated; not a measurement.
{"formula": "NiHg4", "space_group": "Im-3m", "property": "plasma frequency and Fermi velocity", "method": {"name": "r²SCAN", "program": "The DFT code and BoltzTraP2 26.3.1", "known_error": "In our tests on 28 metals, its plasma frequencies missed the measured ones by 13% in the median and were mostly too high, most of all in the magnets Fe and FeSn, at 1.7 and 2.6 times the measured."}, "notes": ["BoltzTraP2 interpolated the bands from 84 irreducible k-points. The sums over the Fermi surface are at 300 K, without spin–orbit coupling. The plasma frequency is Drude's, unscreened. All electrons are taken to have one mean free path λ, which isn't calculated. Correlations that make electrons heavier are left out."], "structure": {"cell": {"a": 6.075}, "sites": [["Ni", "2a", 0, 0, 0], ["Hg", "8c", 0.25, 0.25, 0.25]], "relaxed_in": "r²SCAN", "starting_structure": "a calculated one from the Materials Project"}, "values": {"plasma_frequency_eV": 3.85, "rms_fermi_velocity_1e5_m_per_s": 7.29, "resistivity_times_mean_free_path_1e-16_ohm_m2": 25.0}, "ground_state": {"method": "r²SCAN", "program": "dft", "energy_above_hull_meV_per_atom": 0, "magnetic_order": "none"}, "notes_on_the_results": {"notes": ["On their own k-mesh, these sums have 0.24 states per eV and atom at the Fermi level."]}, "run_times": {"this_property": ["r²SCAN single point with band energies, 3 runs (5 atoms, 8×8×8 k-mesh): from 13 s (bands at 35 k-points) to 19 s (bands at 320 k-points) on 4 vCPUs (AMD EPYC), summing to 48 s.", "BoltzTraP2, band interpolation and Boltzmann transport, 2 runs (5 atoms, 5 bands): 8 s (35 irreducible k-points) and 10 s (84 irreducible k-points) on 4 vCPUs (AMD EPYC).", "Together these used 4.4 vCPU-minutes."]}}